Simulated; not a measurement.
{"material": "amorphous As₁₄Se₅₉Te₂₇", "nominal_atomic_percent": {"As": 14.0, "Se": 59.0, "Te": 27.0}, "how_its_cells_were_made": "A learned potential (a NEP) cooled 6 melts of about 100 atoms (starting temperature 1200 K) at 0.7 K/ps, under 0.3 GPa, and another, PET-MAD, annealed them. VASP, in r²SCAN+rVV10 without spin, then relaxed each glass's atoms and volume at 0 K. The melts were cooled under a load, which was chosen to bring six trial glasses near their measured densities. So fast a quench leaves more disorder than a real glass has, and the composition may really crystallise or unmix.", "cells": 6, "density": {"method": "The volume that VASP's r²SCAN+rVV10 gave after the learned potential's quench.", "known_error": "It was about 4% under the measured density in 32 chalcogenide glasses and films.", "g_per_cm3": 4.79}, "thermal_conductivity": {"method": "Calculated by the harmonic theory of Allen and Feldman, in r²SCAN+rVV10 without spin, by our plane-wave PAW DFT code. That relaxed each cell's atoms again at its volume, to 0.003 eV/Å, and found its force constants by perturbation theory, at 300 eV and Γ. They were interpolated to 4×4×4 wavevectors, with the long-ranged forces of the Born charges. Those forces are left out in cells 2, 3 and 6, where the filled and empty levels at that k-point, which may be a defect's, lie within 0.5 eV, and the levels there are smeared by 0.05 eV. A mode's diffusivity sums its couplings to the others by the heat flux, and we gave that sum's delta function a Gaussian's standard deviation of 0.31 to 0.32 meV, which is four spacings of the lower half of the modes. The modes have Bose–Einstein statistics, and the structure is frozen at every temperature. Anharmonicity, the long free paths of sound waves, any electrons' heat and a film's interfaces are left out.", "known_error": "It usually reads low, and it failed its check on changes. For about 35 chalcogenide glasses and films at room temperature, it gave a median of about 0.75 of the measured value, and 0.6 to 1.15 for eight in ten. Most bulk selenides read about 0.7, as did Ge₂Sb₂Te₅, the best-measured film, while one laboratory's films and two Te-rich glasses mostly read high. It followed the changes among bulk Ge–Ga–Se glasses, but among like tellurides it did worse than assuming none. Other temperatures are unchecked, and many such glasses soften or crystallise below 600 K.", "numerical_tests": "In tests on about ten chalcogenide cells, another k-point moved the value at 300 K by up to 4%, and the recommended 500 eV by about 1% at most. Leaving out the Born charges' forces lowered it by 2 to 6%. VASP's force constants, with our own sum, gave 7% more in one cell. Twice the atoms moved GeSe₂'s by −1 ± 3%.", "cautions": ["Some of these results are doubtful; see the notes after them."], "at_300_k_w_per_m_k": 0.138, "its_standard_error_over_the_cells": 0.002, "by_cell_at_300_k_w_per_m_k": {"1": 0.137, "2": 0.144, "3": 0.132, "4": 0.137, "5": 0.143, "6": 0.135}, "thermal_diffusivity_at_300_k_mm2_per_s": 0.11, "by_temperature_w_per_m_k": {"100 K": 0.129, "150 K": 0.134, "200 K": 0.136, "250 K": 0.137, "300 K": 0.138, "400 K": 0.138, "500 K": 0.139, "600 K": 0.139}, "notes_on_the_results": {"cautions": ["In cells 1, 3 and 4, some interpolated modes away from Γ are imaginary, and are left out."]}}, "minimum_thermal_conductivity": {"method": "Cahill and Pohl's formula, for comparison, with the speeds of sound from Voigt's averages of VASP's r²SCAN+rVV10 elastic constants. For those a learned potential proposed how the ions follow a strain.", "known_error": "It reads high. For about 35 chalcogenides, the value at 300 K was a median 1.3 times the measured one, and 1.1 to 2.1 for eight in ten. Such cells' Young's moduli average about 14% under the measured ones, so the speeds are probably a little low.", "longitudinal_and_transverse_speeds_km_per_s": [2.08, 1.1], "at_300_k_w_per_m_k": 0.24, "at_high_temperature_w_per_m_k": 0.24}, "thermodynamics": {"method": "Our harmonic sums over the same r²SCAN+rVV10 modes of our DFT code, at constant volume.", "known_error": "They weren't checked against measurements. They leave out anharmonicity, expansion, the glass transition and the configurational entropy.", "heat_capacity_j_per_g_k": {"100 K": 0.207, "150 K": 0.237, "200 K": 0.251, "250 K": 0.258, "300 K": 0.262, "400 K": 0.266, "500 K": 0.268, "600 K": 0.27}, "vibrational_entropy_at_300_k_j_per_k_and_mole_of_atoms": 45.8, "zero_point_energy_mev_per_atom": 22.3}, "vibrations": {"method": "Our sums over the same harmonic r²SCAN+rVV10 modes and Allen–Feldman diffusivities of our DFT code, with the cells pooled. A participation ratio is 1 where all atoms share a mode's energy equally.", "known_error": "They weren't checked against measurements. In four cells of various glasses, VASP's wavenumbers agreed within about 5 cm⁻¹ (root mean square). So small a cell describes the lowest band poorly, and overstates a localised mode's participation ratio.", "columns": ["per cent of the modes", "their mean diffusivity in mm²/s", "per cent of the conductivity at 300 K", "their mean participation ratio at Γ", "per cent of the infrared intensity at Γ, by the Born charges of cells 1, 4 and 5"], "by_wavenumber_per_cm": {"0 to 20": [3.9, 0.415, 15.5, 0.41, 0.6], "20 to 40": [11.6, 0.255, 27.9, 0.49, 2.8], "40 to 60": [13.4, 0.178, 22.4, 0.47, 4.7], "60 to 80": [12.2, 0.131, 15.1, 0.44, 6.2], "80 to 100": [10.9, 0.095, 9.6, 0.38, 7.4], "100 to 120": [8.1, 0.057, 4.3, 0.29, 9.2], "120 to 140": [4.5, 0.027, 1.1, 0.14, 6.0], "140 to 160": [2.8, 0.015, 0.4, 0.06, 8.1], "160 to 180": [3.7, 0.014, 0.5, 0.07, 8.6], "180 to 200": [5.2, 0.018, 0.8, 0.1, 11.4], "200 to 220": [6.5, 0.016, 0.9, 0.1, 12.0], "220 to 240": [7.1, 0.015, 0.9, 0.1, 11.9], "240 to 260": [5.8, 0.01, 0.5, 0.09, 6.7], "260 to 280": [3.6, 0.005, 0.1, 0.06, 3.8], "280 to 300": [0.5, 0.001, 0.0, 0.03, 0.7]}}, "dielectric_response": {"method": "Perturbation theory in r²SCAN+rVV10 by our DFT code, on one shifted k-point, with the ions' part from the harmonic modes at Γ. One soft mode can dominate that part in a cell, so these are medians over cells 1, 4 and 5.", "known_error": "These weren't checked against measurements, and defect levels in a quenched cell's gap can inflate them. In 99 chalcogenide cells the electronic constant was a median 6% above that of a method in VASP, and the static one 9%. In cells 1, 4 and 5, the program warned that the k-points may be too few for this response.", "electronic_dielectric_constant": 10.8, "static_dielectric_constant": 18.9, "mean_born_charges_e": {"As": 1.75, "Se": -0.84, "Te": 0.95}}, "run_times": ["r²SCAN+rVV10 relaxation, perturbation theory with a field and Allen–Feldman sums in our DFT code, 3 runs (100 atoms): 1,366 to 3,301 s each on 16 vCPUs (AMD EPYC).", "r²SCAN+rVV10 relaxation, perturbation theory and Allen–Feldman sums in our DFT code, 3 runs (100 atoms): 1,125 to 1,283 s each on 16 vCPUs (AMD EPYC)."]}